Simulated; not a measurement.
{"formula": "Y2OS2", "space_group": "P2_1/c", "property": "infrared spectrum", "method": {"name": "r²SCAN, from the harmonic vibrations at Γ and the Born charges", "program": "dft", "known_error": "In our tests of r²SCAN on 200 measured infrared and Raman lines of 41 crystals, half of the frequencies were within 1.6% and nine in ten within 7%, soft ones worst, but no intensity was compared with a measurement."}, "notes": ["By symmetry, the optical modes are 15Ag + 15Bg, seen in Raman spectra alone; and 14Au + 13Bu, seen in infrared spectra alone.", "Only a few kinds of bond are examined in naming a mode's motion, so it may also stretch others.", "The lines are at their harmonic, transverse frequencies. Stability away from Γ wasn't calculated. Intensities are areas, averaged over directions and for a mole of the formula as it's written. A relative one has the largest as 100, and is null where symmetry forbids the line. Brackets give the direction of the field that is absorbed. Only the main shares of the kinetic energy are given.", "The remaining notes are on the crystal's structure and ground state.", "The gap in r²SCAN is typically 20 to 30% too narrow, by our tests."], "caution": "Some of these results are doubtful; see the notes after them.", "values": {"infrared_active_lines": 27, "strongest_line_cm-1": 229, "its_intensity_km_per_mol": 524, "total_intensity_km_per_mol": 3621, "highest_polar_longitudinal_frequency_cm-1": 502, "lines": [{"frequency_cm-1": 84, "symmetry": "Ag", "relative_intensity": null, "raman_active": true, "kinetic_energy": "Y 74%, S 24%"}, {"frequency_cm-1": 85, "symmetry": "Au (∥ b)", "relative_intensity": 0, "raman_active": false, "kinetic_energy": "Y 76%, S 22%"}, {"frequency_cm-1": 105, "symmetry": "Bg", "relative_intensity": null, "raman_active": true, "kinetic_energy": "Y 92%"}, {"frequency_cm-1": 105, "symmetry": "Ag", "relative_intensity": null, "raman_active": true, "kinetic_energy": "Y 94%"}, {"frequency_cm-1": 106, "symmetry": "Bu (⊥ b)", "relative_intensity": 3, "raman_active": false, "kinetic_energy": "Y 81%, S 16%"}, {"frequency_cm-1": 126, "symmetry": "Au (∥ b)", "relative_intensity": 0, "raman_active": false, "kinetic_energy": "Y 93%"}, {"frequency_cm-1": 126, "symmetry": "Bg", "relative_intensity": null, "raman_active": true, "kinetic_energy": "Y 91%"}, {"frequency_cm-1": 129, "symmetry": "Ag", "relative_intensity": null, "raman_active": true, "kinetic_energy": "Y 77%, S 22%"}, {"frequency_cm-1": 134, "symmetry": "Au (∥ b)", "relative_intensity": 3, "raman_active": false, "kinetic_energy": "Y 83%, S 16%"}, {"frequency_cm-1": 140, "symmetry": "Bg", "relative_intensity": null, "raman_active": true, "kinetic_energy": "Y 81%, S 18%"}, {"frequency_cm-1": 150, "symmetry": "Bu (⊥ b)", "relative_intensity": 54, "raman_active": false, "kinetic_energy": "S 80%, Y 18%"}, {"frequency_cm-1": 151, "symmetry": "Au (∥ b)", "relative_intensity": 0, "raman_active": false, "kinetic_energy": "Y 94%"}, {"frequency_cm-1": 152, "symmetry": "Ag", "relative_intensity": null, "raman_active": true, "kinetic_energy": "Y 76%, S 22%"}, {"frequency_cm-1": 160, "symmetry": "Ag", "relative_intensity": null, "raman_active": true, "kinetic_energy": "Y 89%"}, {"frequency_cm-1": 164, "symmetry": "Bu (⊥ b)", "relative_intensity": 6, "raman_active": false, "kinetic_energy": "Y 80%, S 18%"}, {"frequency_cm-1": 173, "symmetry": "Bg", "relative_intensity": null, "raman_active": true, "kinetic_energy": "Y 87%"}, {"frequency_cm-1": 176, "symmetry": "Ag", "relative_intensity": null, "raman_active": true, "kinetic_energy": "Y 58%, S 40%"}, {"frequency_cm-1": 188, "symmetry": "Au (∥ b)", "relative_intensity": 0, "raman_active": false, "kinetic_energy": "S 78%, Y 21%"}, {"frequency_cm-1": 190, "symmetry": "Ag", "relative_intensity": null, "raman_active": true, "kinetic_energy": "S 82%, Y 18%"}, {"frequency_cm-1": 191, "symmetry": "Bg", "relative_intensity": null, "raman_active": true, "kinetic_energy": "Y 56%, S 44%"}, {"frequency_cm-1": 194, "symmetry": "Bu (⊥ b)", "relative_intensity": 10, "raman_active": false, "kinetic_energy": "Y 80%, S 19%"}, {"frequency_cm-1": 196, "symmetry": "Bu (⊥ b)", "relative_intensity": 41, "raman_active": false, "kinetic_energy": "S 81%, Y 18%"}, {"frequency_cm-1": 199, "symmetry": "Bg", "relative_intensity": null, "raman_active": true, "kinetic_energy": "S 80%, Y 19%"}, {"frequency_cm-1": 202, "symmetry": "Ag", "relative_intensity": null, "raman_active": true, "kinetic_energy": "Y 69%, S 29%"}, {"frequency_cm-1": 203, "symmetry": "Au (∥ b)", "relative_intensity": 21, "raman_active": false, "kinetic_energy": "S 63%, Y 37%"}, {"frequency_cm-1": 210, "symmetry": "Bu (⊥ b)", "relative_intensity": 57, "raman_active": false, "kinetic_energy": "S 73%, Y 27%"}, {"frequency_cm-1": 212, "symmetry": "Au (∥ b)", "relative_intensity": 7, "raman_active": false, "kinetic_energy": "Y 63%, S 35%"}, {"frequency_cm-1": 218, "symmetry": "Bg", "relative_intensity": null, "raman_active": true, "kinetic_energy": "S 71%, Y 27%"}, {"frequency_cm-1": 224, "symmetry": "Ag", "relative_intensity": null, "raman_active": true, "kinetic_energy": "S 82%"}, {"frequency_cm-1": 226, "symmetry": "Bu (⊥ b)", "relative_intensity": 8, "raman_active": false, "kinetic_energy": "S 54%, Y 44%"}, {"frequency_cm-1": 229, "symmetry": "Au (∥ b)", "relative_intensity": 100, "raman_active": false, "kinetic_energy": "S 74%, Y 22%"}, {"frequency_cm-1": 239, "symmetry": "Au (∥ b)", "relative_intensity": 6, "raman_active": false, "kinetic_energy": "S 78%, Y 20%"}, {"frequency_cm-1": 240, "symmetry": "Ag", "relative_intensity": null, "raman_active": true, "kinetic_energy": "S 93%"}, {"frequency_cm-1": 242, "symmetry": "Bu (⊥ b)", "relative_intensity": 23, "raman_active": false, "kinetic_energy": "S 51%, Y 46%"}, {"frequency_cm-1": 244, "symmetry": "Bg", "relative_intensity": null, "raman_active": true, "kinetic_energy": "S 67%, Y 29%"}, {"frequency_cm-1": 247, "symmetry": "Bu (⊥ b)", "relative_intensity": 64, "raman_active": false, "kinetic_energy": "S 65%, Y 34%"}, {"frequency_cm-1": 259, "symmetry": "Bg", "relative_intensity": null, "raman_active": true, "kinetic_energy": "S 74%, Y 23%"}, {"frequency_cm-1": 260, "symmetry": "Au (∥ b)", "relative_intensity": 2, "raman_active": false, "kinetic_energy": "S 88%"}, {"frequency_cm-1": 283, "symmetry": "Bg", "relative_intensity": null, "raman_active": true, "kinetic_energy": "S 82%"}, {"frequency_cm-1": 283, "symmetry": "Ag", "relative_intensity": null, "raman_active": true, "kinetic_energy": "S 89%"}, {"frequency_cm-1": 284, "symmetry": "Bu (⊥ b)", "relative_intensity": 10, "raman_active": false, "kinetic_energy": "S 74%, Y 18%"}, {"frequency_cm-1": 286, "symmetry": "Ag", "relative_intensity": null, "raman_active": true, "kinetic_energy": "S 89%"}, {"frequency_cm-1": 288, "symmetry": "Bg", "relative_intensity": null, "raman_active": true, "kinetic_energy": "Y 65%, S 32%"}, {"frequency_cm-1": 303, "symmetry": "Au (∥ b)", "relative_intensity": 12, "raman_active": false, "kinetic_energy": "S 83%"}, {"frequency_cm-1": 310, "symmetry": "Bg", "relative_intensity": null, "raman_active": true, "kinetic_energy": "S 82%"}, {"frequency_cm-1": 380, "symmetry": "Au (∥ b)", "relative_intensity": 40, "raman_active": false, "kinetic_energy": "O 83%", "motion": "stretches Y–O"}, {"frequency_cm-1": 383, "symmetry": "Ag", "relative_intensity": null, "raman_active": true, "kinetic_energy": "O 94%", "motion": "stretches Y–O"}, {"frequency_cm-1": 385, "symmetry": "Bg", "relative_intensity": null, "raman_active": true, "kinetic_energy": "O 85%", "motion": "stretches Y–O"}, {"frequency_cm-1": 393, "symmetry": "Bu (⊥ b)", "relative_intensity": 83, "raman_active": false, "kinetic_energy": "O 88%", "motion": "stretches Y–O"}, {"frequency_cm-1": 413, "symmetry": "Ag", "relative_intensity": null, "raman_active": true, "kinetic_energy": "O 88%", "motion": "stretches Y–O"}, {"frequency_cm-1": 420, "symmetry": "Au (∥ b)", "relative_intensity": 37, "raman_active": false, "kinetic_energy": "O 85%", "motion": "stretches Y–O"}, {"frequency_cm-1": 420, "symmetry": "Bg", "relative_intensity": null, "raman_active": true, "kinetic_energy": "O 85%", "motion": "stretches Y–O"}, {"frequency_cm-1": 430, "symmetry": "Bu (⊥ b)", "relative_intensity": 80, "raman_active": false, "kinetic_energy": "O 86%", "motion": "stretches Y–O"}, {"frequency_cm-1": 460, "symmetry": "Au (∥ b)", "relative_intensity": 10, "raman_active": false, "kinetic_energy": "O 92%", "motion": "stretches Y–O"}, {"frequency_cm-1": 461, "symmetry": "Bu (⊥ b)", "relative_intensity": 11, "raman_active": false, "kinetic_energy": "O 91%", "motion": "stretches Y–O"}, {"frequency_cm-1": 474, "symmetry": "Ag", "relative_intensity": null, "raman_active": true, "kinetic_energy": "O 93%", "motion": "stretches Y–O"}, {"frequency_cm-1": 516, "symmetry": "Bg", "relative_intensity": null, "raman_active": true, "kinetic_energy": "O 97%", "motion": "stretches Y–O"}]}, "structure": {"cell": {"a": 8.282, "b": 6.89, "c": 6.866, "beta": 99.48}, "sites": [["Y", "4e", 0.0757, 0.1444, 0.3217], ["Y", "4e", 0.3612, 0.5541, 0.2497], ["O", "4e", 0.1166, 0.0872, 0.6494], ["S", "4e", 0.1801, 0.6335, 0.5758], ["S", "4e", 0.4241, 0.2234, 0.4694]], "relaxed_in": "r²SCAN", "starting_structure": "a measured one from the Crystallography Open Database"}, "ground_state": {"method": "r²SCAN", "program": "dft", "energy_above_hull_meV_per_atom": 11, "magnetic_order": "none"}, "notes_on_the_results": {"notes": ["The second strongest line, at 393 cm⁻¹, is 83% as strong as the strongest, so a small error could make them change places.", "The Born charges, as means over directions and each element's atoms, are 3.88 for Y, −2.87 for O and −2.45 for S."]}, "run_times": {"this_property": ["r²SCAN DFPT Γ-point phonons, permittivity and Born charges with their ground state (20 atoms, 24 k-points, further k-points of its own for the field's response): 55 s on 16 vCPUs (AMD EPYC)."]}}